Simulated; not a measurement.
{"material": "bilayer CuAlP₂Se₆", "family": "van der Waals bilayers", "design": {"layer": "CuAlP2Se6"}, "joint": "bilayer CuAlP₂Se₆", "method": "Two layers in vacuum, at 0 K, with their atoms and lattice relaxed in r²SCAN+rVV10 (PAW, 500 eV, and 700 eV for the lattice). They are also pressed up to 1.2 Å closer and relaxed again, and the lower minimum is kept. Stiffnesses are those between the layers' centres of mass, with each plane of atoms free to move as a whole, and that for shear is the mean of two directions. The parted layers keep the joint's lattice. Where a crystal has two unlike gaps that alternate, only one is calculated. Band gaps are found on a k-mesh, where any spin–orbit shift is r²SCAN's, and any shift to HSE06 is interpolated from a mesh that may be coarser. Energies and forces have no spin–orbit coupling or dipole correction. No other stacking, magnetic order or charge-density wave is sought.", "check_against_measurements": {"summary": "Against the shear modes of few-layer graphene, hBN and 18 stacks of chalcogenides, measured by Raman scattering or pump and probe, the mean shear stiffness was 38% off in a change between two of them, and it met the check's bar only without Bi₂Te₃ (Zhao et al., 2014), which had been set aside beforehand. It was too low in every case, and by 26 to 62% in the tellurides, among them MnBi₂Te₄ (Bartram et al., 2022), the only magnet or ternary, and one crystal's softer direction was threefold off (Froehlicher et al., 2017). Against breathing modes the normal stiffness was too low in 17 of 20 crystals, and most of its error is from Bi₂Te₃ and MnBi₂Te₄, whose measurements others contradict. The gap was 0.15 Å wider on average than 26 bulk crystals' (Crystallography Open Database), or 0.08 Å without the four whose outermost atoms are pnictogens. The work of separation missed its bar, and at 0.19 J/m² off in a change did no better than predicting none.", "properties": {"shear stiffness": {"bar": "met", "least_change_taken_as_resolved": "40%"}, "normal stiffness": {"bar": "missed, with an error in a change of 76% on all 20 crystals, against a bar of 28%, and 104% for predicting no change", "least_change_taken_as_resolved": "80%"}, "gap between the layers": {"bar": "missed, with an error in a change of 0.33 Å, against a bar of 0.15, and 0.64 for predicting no change", "least_change_taken_as_resolved": "0.35 Å"}}, "failed": {"work of separation": "an error in a change of 0.19 J/m², against a bar of 0.10 and 0.19 for predicting no change"}}, "start": "The layers began as they lie in a library's structure of the crystal, which a learned potential had relaxed. The library doesn't list that structure as measured. Their gap began at 3.60 Å. Once relaxed, they were pressed 1.2 Å closer and relaxed again, which led to the same energy, within 0.002 J/m².", "spins": "The calculation has no spin polarisation.", "k_mesh": [10, 10], "values": {"normal_stiffness_GPa_per_nm": 54.7, "breathing_mode_per_cm": 31.9, "breathing_mode_share_of_rigid_motion": 1.0, "shear_stiffness_GPa_per_nm": 13.6, "shear_modes_per_cm": [15.9, 15.9], "gap_between_outermost_nuclei_angstrom": 3.335, "nearest_atoms": "Se–Se", "nearest_distance_angstrom": 3.85, "work_of_separation_J_per_m2": 0.283, "rigid_pull_angstrom_and_J_per_m2": [[-0.36, 0.053], [-0.18, 0.0111], [0.0, 0.0], [0.18, 0.0078], [0.36, 0.026], [0.54, 0.0493], [0.72, 0.0742], [0.9, 0.0984], [1.08, 0.1209]], "one_layer_as_it_lies_in_the_joint": {"method": "HSE06 plus r²SCAN's spin–orbit shift", "band_gap_eV": 2.41}, "bilayer": {"method": "HSE06 plus r²SCAN's spin–orbit shift", "band_gap_eV": 2.25}}, "structure_before_relaxing": {"lattice_angstrom": [[6.2859, 0.0, 0.0], [-3.1429, 5.4437, 0.0], [0.0, 0.0, 25.92]], "symbols": ["Al", "Se", "Se", "Se", "Se", "Se", "Se", "Cu", "P", "P", "Al", "Se", "Se", "Se", "Se", "Se", "Se", "Cu", "P", "P"], "positions_angstrom": [[0.0, 0.0, 9.509], [5.28, 1.72, 11.161], [0.999, 1.71, 7.837], [1.993, 0.011, 11.161], [4.124, 3.724, 7.837], [4.306, 0.011, 7.837], [2.156, 3.712, 11.161], [3.143, 1.815, 9.486], [0.0, 3.629, 10.604], [0.0, 3.629, 8.378], [3.143, 1.815, 16.431], [2.137, 3.535, 18.083], [4.142, 3.524, 14.759], [5.136, 1.826, 18.083], [4.124, 0.095, 14.759], [1.163, 1.825, 14.759], [2.156, 0.083, 18.083], [0.0, 3.629, 16.408], [0.0, 0.0, 17.526], [0.0, 0.0, 15.3]], "layer": [0, 0, 0, 0, 0, 0, 0, 0, 0, 0, 1, 1, 1, 1, 1, 1, 1, 1, 1, 1]}, "structure": {"lattice_angstrom": [[6.3008, 0.0, 0.0], [-3.1504, 5.4567, 0.0], [0.0, 0.0, 25.92]], "symbols": ["Al", "Se", "Se", "Se", "Se", "Se", "Se", "Cu", "P", "P", "Al", "Se", "Se", "Se", "Se", "Se", "Se", "Cu", "P", "P"], "positions_angstrom": [[0.0, 0.0, 9.425], [5.437, 1.691, 11.295], [0.985, 1.756, 7.918], [1.896, -0.097, 11.295], [4.179, 3.725, 7.918], [4.287, -0.025, 7.918], [2.118, 3.863, 11.295], [3.15, 1.819, 10.845], [0.0, 3.638, 10.662], [0.0, 3.638, 8.455], [3.15, 1.819, 16.505], [2.162, 3.579, 18.002], [4.014, 3.5, 14.63], [5.169, 1.795, 18.002], [4.175, 0.23, 14.63], [1.263, 1.726, 14.63], [2.12, 0.083, 18.002], [0.0, 3.638, 15.085], [0.0, 0.0, 17.458], [0.0, 0.0, 15.248]], "layer": [0, 0, 0, 0, 0, 0, 0, 0, 0, 0, 1, 1, 1, 1, 1, 1, 1, 1, 1, 1]}, "run_times": ["r²SCAN+rVV10 relaxation of the lattice in the DFT code, 3 runs (20 atoms): 422 to 1,096 s each on 16 vCPUs (AMD EPYC).", "r²SCAN+rVV10 relaxation, 3 runs (10 to 20 atoms): 21 to 87 s each on 16 vCPUs (AMD EPYC).", "r²SCAN+rVV10 single points, 9 runs (20 atoms): 342 to 1,237 s each on 16 vCPUs (AMD EPYC, Intel Xeon).", "r²SCAN+rVV10 band edges, 4 runs (10 to 20 atoms): 12 to 27 s each on 16 vCPUs (AMD EPYC).", "r²SCAN spin–orbit band edges (10 atoms): 51 s on 16 vCPUs (AMD EPYC).", "HSE06 band edges, 2 runs (10 to 20 atoms): 33 to 91 s each on 16 vCPUs (AMD EPYC).", "r²SCAN spin–orbit band edges (20 atoms): 152 s on 60 vCPUs (Intel Xeon)."]}